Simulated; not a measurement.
{"formula": "Sr3Al2P4", "space_group": "C2/c", "property": "point defect", "of": {"defect": "S on P's site", "site": ["P", "8f", 0.1608, 0.0789, 0.5789]}, "method": {"name": "HSE06 supercell at one k-point, with the atoms held where r²SCAN left them after a search in PBEsol, and corrected for its size", "program": "VASP 6.6.1, with our DFT code for the band gap and the permittivities, and pydefect 0.10.1 for the correction", "known_error": "Twenty donors' levels were 0.13 eV from measured ones on average, but the eight deeper than 0.1 eV were 0.3 off and the worst 1.2."}, "notes": ["Charges from +1 to −1 were calculated, in a supercell of 54 atoms whose images lie 10.2 Å apart. There, at one mean-value k-point, away from Γ, VASP relaxed eleven defect structures with PBEsol, and then, with r²SCAN, the best at each charge that the defect held. A relaxation stops, often at its first step in the second functional, once it is predicted to gain under 4 meV more in the first or 8 meV in the second, and that gain is counted. One that runs out of steps may have up to 50 meV left. The size correction (after Kumagai and Oba) uses a static permittivity of 13.3 to 17.2 by axis. Of two sites it is on the one that is lowest at a charge of +1, by 0.25 eV in PBEsol. Its other charges were started only there, and on another site its levels may differ.", "Only the nearest neighbours are listed, so longer bonds may be left out.", "A shallow level's depth isn't the hybrid's own, since the model takes its mass and permittivity from the study in r²SCAN.", "The remaining notes are on the crystal's structure and ground state.", "The gap in r²SCAN is typically 20 to 30% too narrow, by our tests."], "caution": "Some of these results are doubtful; see the notes after them.", "structure": {"cell": {"a": 13.199, "b": 10.184, "c": 6.682, "beta": 91.21}, "sites": [["Sr", "4e", 0, 0.0983, 0.25], ["Sr", "8f", 0.1226, 0.3692, 0.5427], ["Al", "8f", 0.2051, 0.1231, 0.9197], ["P", "8f", 0.1186, 0.3225, 0.0237], ["P", "8f", 0.1608, 0.0789, 0.5789]], "relaxed_in": "r²SCAN", "starting_structure": "a calculated one from the Materials Project"}, "values": {"host_band_gap_eV": 1.98, "stable_charges": [1, 0], "transition_levels": [{"charges": "+1/0", "above_valence_band_eV": 1.93, "below_conduction_band_eV": 0.04, "kind": "shallow donor"}]}, "ground_state": {"method": "r²SCAN", "program": "our DFT code", "energy_above_hull_meV_per_atom": 0, "magnetic_order": "none"}, "notes_on_the_results": {"notes": ["VASP then ran HSE06 on two of the defect's structures and on the perfect cell, with the atoms held. Those are the states that were stable in r²SCAN or might become so, and the hybrid hasn't tested any other charge. The valence-band top is the perfect cell's highest level, moved by r²SCAN's step from its k-point to the true top, and the gap of 2.0 eV is HSE06's by our DFT code.", "As the Fermi level rises through the gap, the defect's charge goes from +1 to 0. (+1/0) is shallow: no deeper state of its electron was found, and a hydrogen-like model with a calculated band mass of 0.72 free-electron masses binds it by roughly 0.045 eV. No negative state was found to be stable in the gap.", "Counting from the valence-band top, the study from r²SCAN's energies, in the same gap, has (+1/0) shallow, about 0.045 eV from the conduction-band bottom by a hydrogen-like model.", "At a charge of +1, it has 2 Al at 2.43 Å and 4 Sr at 3.04 to 3.12 Å, where P had 2 Al at 2.39 Å and 4 Sr at 3.01 to 3.03 Å.", "In HSE06 some of the charge is in a band at a charge of 0, so that state is left out.", "At a charge of −1 the extra electrons spread widely from each of the search's usual starting structures that settled in PBEsol, whose conduction band lies too low. So four distorted starting structures were relaxed again at a k-point where that band lies 0.19 eV higher. None gave a settled structure with those electrons localised in the gap. A DX centre isn't ruled out.", "These further numbers aren't settled. A state at a charge of 0 isn't counted, since some of the charge is in a band. If it is counted, then by HSE06's own states, at +1 and 0, (+1/0) lies 0.07 eV inside the conduction band. The energy of so spread an electron depends on the cell. At its one k-point, the perfect crystal's lowest empty level lies 0.34 eV above the conduction-band bottom, and the electron gains up to 0.10 eV by exchange with itself.", "The remaining notes are on the crystal's structure and ground state.", "Learned potentials relaxed some other structures of this formula and put them higher, and DFT didn't calculate them, so one may still be lower."]}, "run_times": {"this_property": ["Our DFT code, r²SCAN single point (18 atoms, 24 k-points): 9 s on 4 vCPUs (AMD EPYC).", "Our DFT code, HSE06 single point (18 atoms, 36 k-points): 84 s on 32 vCPUs (AMD EPYC).", "Our DFT code, r²SCAN single point with band energies (18 atoms, 50 k-points, bands at 4 k-points): 13 s on 4 vCPUs (AMD EPYC).", "Our DFT code, r²SCAN DFPT Γ-point phonons, permittivity and Born charges with their ground state (18 atoms, 32 k-points, further k-points of its own for the field's response): 81 s on 16 vCPUs (AMD EPYC).", "pydefect, finite-size charge corrections, 11 runs: 2 to 3 s each on 4 vCPUs (AMD EPYC), summing to 29 s.", "Its runs, timed or not, include those on the perfect crystal, and the semilocal search for the defect's structures."]}}